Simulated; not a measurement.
{"series": "The asymmetric 48.6° boundary (2 -5 0)/(-14 -1 8) (Σ87) in cubic conductors", "what_changes": "the conductor", "about": "These values are gathered from the members' own records, and the series may have further members that aren't given here. A pair of members is compared in the methods that have both. The methods disagree on it if two put it in opposite orders, each by more than any stated margin, and it's otherwise too close to tell if one is within that margin. Signs are counted likewise. A percentage is null where the mean size is within the margin. Agreement between methods doesn't show that they're right.", "quantities": [{"quantity": "the specific resistance at 300 K, in fΩ m²", "methods_and_checks": [{"for": ["Cu (fcc)", "Ir (fcc)", "Mo (bcc)", "Rh (fcc)"], "about": "Plane-wave DFT, of one flat boundary in a small repeat, which r²SCAN relaxed from learned potentials' proposals. A resistance is from the Landauer transmission, and leaves out the perfect crystals' ballistic one. This method missed its lab check. As a share of what measured polycrystals show for each boundary crossed, which is itself uncertain by up to twofold, the median resistance of three to five clean general boundaries was about 110% in Al, 30% in Cu and 30% in Ni. Against less certain measurements it was about 110% in Ag, 50% in Au and 90% in Mo. In Zn the search gave too few boundaries to compare. Earlier studies by this method missed too, as real boundaries in bulk metals resisted more than the calculated ones. These energies haven't been compared with measurements."}, {"for": ["Al3Sc (L12)", "CoSi2 (fluorite)", "NiAl (CsCl type)", "RuAl (CsCl type)"], "about": "Plane-wave DFT, of one flat boundary in a small repeat, which r²SCAN relaxed from learned potentials' proposals. A resistance is from the Landauer transmission, and leaves out the perfect crystals' ballistic one. We found no usable measurement of the resistance of a boundary or fault in such a compound. On elemental metals' clean boundaries this method missed its lab check, as in earlier studies, since real polycrystals resisted up to several times as much. These energies haven't been compared with measurements."}], "members": [{"member": "Cu (fcc)", "r²SCAN": 0.212, "PBEsol": 0.211, "LAK": 0.219}, {"member": "Al3Sc (L12)", "r²SCAN": 1.88, "PBEsol": 1.85, "LAK": 1.91}, {"member": "CoSi2 (fluorite)", "note": "Moments lower the cell by 0.02 eV in r²SCAN (with up to 0.5 μB). Not every method gains by them, so they may be a functional's error. The energy takes that state, unrelaxed, but the structure and the resistance are those of the higher state without spin. In PBEsol: a crystal's potential in the slab strays from its bulk's by over 0.15 eV somewhere, so the slab may be too short.", "r²SCAN": 2.77, "PBEsol": 2.62, "LAK": 2.91}, {"member": "Ir (fcc)", "r²SCAN": 0.629, "PBEsol": 0.613, "LAK": 0.663, "PBEsol+SOC": 0.648}, {"member": "Mo (bcc)", "r²SCAN": 0.893, "PBEsol": 0.858, "LAK": 0.942}, {"member": "NiAl (CsCl type)", "r²SCAN": 0.714, "PBEsol": 0.684, "LAK": 0.759}, {"member": "Rh (fcc)", "r²SCAN": 0.437, "PBEsol": 0.445, "LAK": 0.426}, {"member": "RuAl (CsCl type)", "note": "In r²SCAN another form, within 0.01 J/m² of this one, resists 5% less.", "r²SCAN": 1.64, "PBEsol": 1.54, "LAK": 1.76}], "agreement": {"margin": 0.09, "all methods": {"on_each_member's_sign": {"agree": 8, "disagree": 0}, "on_each_pair's_order": {"agree": 27, "disagree": 0, "too_close_to_tell": 1}}, "PBEsol against r²SCAN": {"on_each_member's_sign": {"agree": 8, "disagree": 0}, "on_each_pair's_order": {"agree": 27, "disagree": 0, "too_close_to_tell": 1}, "mean_difference": -0.0442, "mean_absolute_difference_as_percent_of_the_mean_size": 4.0, "mean_absolute_difference_in_changes_between_members_as_percent_of_their_mean_size": 5.9}, "LAK against r²SCAN": {"on_each_member's_sign": {"agree": 8, "disagree": 0}, "on_each_pair's_order": {"agree": 27, "disagree": 0, "too_close_to_tell": 1}, "mean_difference": 0.0518, "mean_absolute_difference_as_percent_of_the_mean_size": 4.8, "mean_absolute_difference_in_changes_between_members_as_percent_of_their_mean_size": 6.0}}}, {"quantity": "the energy, in J/m²", "methods_and_checks": [{"for": ["Cu (fcc)", "Ir (fcc)", "Mo (bcc)", "Rh (fcc)"], "about": "Plane-wave DFT, of one flat boundary in a small repeat, which r²SCAN relaxed from learned potentials' proposals. A resistance is from the Landauer transmission, and leaves out the perfect crystals' ballistic one. This method missed its lab check. As a share of what measured polycrystals show for each boundary crossed, which is itself uncertain by up to twofold, the median resistance of three to five clean general boundaries was about 110% in Al, 30% in Cu and 30% in Ni. Against less certain measurements it was about 110% in Ag, 50% in Au and 90% in Mo. In Zn the search gave too few boundaries to compare. Earlier studies by this method missed too, as real boundaries in bulk metals resisted more than the calculated ones. These energies haven't been compared with measurements."}, {"for": ["Al3Sc (L12)", "CoSi2 (fluorite)", "NiAl (CsCl type)", "RuAl (CsCl type)"], "about": "Plane-wave DFT, of one flat boundary in a small repeat, which r²SCAN relaxed from learned potentials' proposals. A resistance is from the Landauer transmission, and leaves out the perfect crystals' ballistic one. We found no usable measurement of the resistance of a boundary or fault in such a compound. On elemental metals' clean boundaries this method missed its lab check, as in earlier studies, since real polycrystals resisted up to several times as much. These energies haven't been compared with measurements."}], "members": [{"member": "Cu (fcc)", "r²SCAN": 1.05, "PBEsol": 1.09, "RPBE": 0.85}, {"member": "Al3Sc (L12)", "r²SCAN": 1.21, "PBEsol": 1.2, "RPBE": 1.02}, {"member": "CoSi2 (fluorite)", "note": "Moments lower the cell by 0.02 eV in r²SCAN (with up to 0.5 μB). Not every method gains by them, so they may be a functional's error. The energy takes that state, unrelaxed, but the structure and the resistance are those of the higher state without spin. In PBEsol: a crystal's potential in the slab strays from its bulk's by over 0.15 eV somewhere, so the slab may be too short.", "r²SCAN": 1.45, "PBEsol": 1.32, "RPBE": 1.17}, {"member": "Ir (fcc)", "r²SCAN": 2.0, "PBEsol": 2.18, "RPBE": 1.83}, {"member": "Mo (bcc)", "r²SCAN": 2.3, "PBEsol": 2.25, "RPBE": 2.06}, {"member": "NiAl (CsCl type)", "r²SCAN": 1.44, "PBEsol": 1.33, "RPBE": 1.18}, {"member": "Rh (fcc)", "r²SCAN": 1.69, "PBEsol": 1.87, "RPBE": 1.52}, {"member": "RuAl (CsCl type)", "note": "In r²SCAN another form, within 0.01 J/m² of this one, resists 5% less.", "r²SCAN": 1.85, "PBEsol": 1.87, "RPBE": 1.66}], "agreement": {"margin": 0.03, "all methods": {"on_each_member's_sign": {"agree": 8, "disagree": 0}, "on_each_pair's_order": {"agree": 26, "disagree": 0, "too_close_to_tell": 2}}, "PBEsol against r²SCAN": {"on_each_member's_sign": {"agree": 8, "disagree": 0}, "on_each_pair's_order": {"agree": 26, "disagree": 0, "too_close_to_tell": 2}, "mean_difference": 0.015, "mean_absolute_difference_as_percent_of_the_mean_size": 5.5, "mean_absolute_difference_in_changes_between_members_as_percent_of_their_mean_size": 27.7}, "RPBE against r²SCAN": {"on_each_member's_sign": {"agree": 8, "disagree": 0}, "on_each_pair's_order": {"agree": 27, "disagree": 0, "too_close_to_tell": 1}, "mean_difference": -0.212, "mean_absolute_difference_as_percent_of_the_mean_size": 13.1, "mean_absolute_difference_in_changes_between_members_as_percent_of_their_mean_size": 9.7}}}]}